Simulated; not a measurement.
{"formula": "C10H11CdNO8", "space_group": "P-1", "property": "spin–orbit splittings at the band edges", "method": {"name": "r²SCAN with spin–orbit coupling", "program": "dft", "known_error": "In our tests on 11 semiconductors with no atom heavier than tellurium, r²SCAN's split-off energies were typically 5% under the measured ones (in Carrier and Wei, arXiv:cond-mat/0403409), while its gaps are usually too narrow, and its spin splittings have had only one test against measurement (Sakano et al., arXiv:1205.3005)."}, "notes": ["The bands, and so the gap, were made self-consistent with spin–orbit coupling, with no atom moved.", "The crystal has an inversion, which with time reversal keeps every level twofold, so no band's spins are split.", "Coordinates of k are in the reciprocal axes of the conventional cell.", "The remaining notes are on the crystal's structure and ground state.", "The gap in r²SCAN+rVV10 is typically 20 to 30% too narrow, by our tests."], "values": {"r²SCAN_gap_without_the_coupling_eV": 2.97, "r²SCAN_gap_with_the_coupling_eV": 2.97, "valence_top_at": "near k = (0.17, −0.08, 0.33)", "conduction_bottom_at": "zone-boundary point k = (0.5, 0, 0)", "valence_spin_splitting_meV": 0, "valence_spin_splitting_coefficient_α_eV_Å": 0, "conduction_spin_splitting_meV": 0, "conduction_spin_splitting_coefficient_α_eV_Å": 0}, "structure": {"cell": {"a": 7.086, "b": 8.455, "c": 10.92, "alpha": 102.13, "beta": 96.01, "gamma": 114.18}, "sites": [["N", "2i", 0.1026, 0.425, 0.1721], ["H", "2i", 0.0338, 0.6665, 0.8922], ["H", "2i", -0.003, 0.6194, 0.1428], ["H", "2i", 0.0334, 0.0713, 0.8566], ["H", "2i", 0.0758, 0.2779, 0.619], ["H", "2i", 0.1891, 0.8612, 0.7831], ["H", "2i", 0.2319, 0.7063, 0.2581], ["H", "2i", 0.2458, 0.1592, 0.8076], ["H", "2i", 0.2556, 0.973, 0.1048], ["H", "2i", 0.3182, 0.1276, 0.2367], ["H", "2i", 0.3684, 0.6359, 0.3979], ["H", "2i", 0.371, 0.1025, 0.4513], ["Cd", "2i", 0.36, 0.3279, 0.0819], ["C", "2i", 0.0666, 0.7702, 0.6989], ["C", "2i", 0.0726, 0.8118, 0.5821], ["C", "2i", 0.0784, 0.3081, 0.5276], ["C", "2i", 0.092, 0.3907, 0.2932], ["C", "2i", 0.1446, 0.6082, 0.1653], ["C", "2i", 0.2346, 0.47, 0.5197], ["C", "2i", 0.2444, 0.9827, 0.5756], ["C", "2i", 0.2426, 0.5111, 0.403], ["C", "2i", 0.2805, 0.6701, 0.07], ["C", "2i", 0.3931, 0.6006, 0.6381], ["O", "2i", 0.1721, 0.1769, 0.8765], ["O", "2i", 0.2241, 0.0729, 0.1481], ["O", "2i", 0.2665, 0.9833, 0.457], ["O", "2i", 0.2863, 0.8013, 0.032], ["O", "2i", 0.3549, 0.1105, 0.6696], ["O", "2i", 0.383, 0.584, 0.032], ["O", "2i", 0.3904, 0.5483, 0.738], ["O", "2i", 0.481, 0.2446, 0.3679]], "relaxed_in": "r²SCAN+rVV10", "starting_structure": "a measured one from the Crystallography Open Database"}, "ground_state": {"method": "r²SCAN+rVV10", "program": "dft", "energy_above_hull_meV_per_atom": 134, "magnetic_order": "none"}, "notes_on_the_results": {"notes": ["Without the coupling, neither edge is a threefold level that lies clear of the other bands, so no split-off energy is given."]}, "run_times": {"this_property": ["r²SCAN single point, 2 runs (62 atoms): 10 s (24 k-points) and 24 s (80 k-points) on 16 vCPUs (AMD EPYC).", "r²SCAN single point with band energies, 2 runs (62 atoms, 24 k-points): 20 s (bands at 30 k-points) and 29 s (bands at 94 k-points) on 16 vCPUs (AMD EPYC).", "r²SCAN+SOC single point with band energies (62 atoms, 24 k-points, with a search for the band edges over many further k-points): 34 s on 16 vCPUs (AMD EPYC).", "Together these used 31 vCPU-minutes."]}}